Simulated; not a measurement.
{"formula": "CaMg2Ge2", "space_group": "P4/nmm", "property": "Bader charges", "method": {"name": "r²SCAN, with Bader's analysis of the density", "program": "our DFT code", "known_error": "In our tests on over 100 crystals, our DFT code's and VASP's mean charges of an element differed by 0.01 e in the median, and by about 0.3 e at most, in perchlorates, where our DFT code's match a calculation with all the electrons."}, "notes": ["Sites are numbered by element in the order of the structure's list, and are given only where an element's atoms differ by 0.05 e or more.", "A Bader charge is not an oxidation state: in a salt it's usually smaller, and in an alloy it also counts how the atoms share the space.", "Our own script averages the atoms' charges, and gives any maximum of the density on a bond between two like atoms of a non-metal or metalloid to those atoms.", "Electrons between the atoms, as in an electride, count as an atom's unless the density has a maximum there."], "caution": "The crystal's structure or ground state is in some doubt; see the notes after the results.", "values": {"mean_charges_e": {"Ca": 1.41, "Mg": 1.51, "Ge": -2.22}, "charges_of_unlike_sites_e": {"Ge1": -1.58, "Ge2": -2.85}, "mean_basin_volumes_Å3": {"Ca": 16.1, "Mg": 7.0, "Ge": 40.7}}, "structure": {"origin_choice": 2, "cell": {"a": 4.452, "c": 11.256}, "sites": [["Ca", "2c", 0.25, 0.25, 0.2584], ["Mg", "2a", 0.75, 0.25, 0], ["Mg", "2c", 0.25, 0.25, 0.6331], ["Ge", "2b", 0.75, 0.25, 0.5], ["Ge", "2c", 0.25, 0.25, 0.8597]], "relaxed_in": "r²SCAN", "starting_structure": "a calculated one from the Open Quantum Materials Database"}, "ground_state": {"method": "r²SCAN", "program": "our DFT code", "energy_above_hull_meV_per_atom": 98, "magnetic_order": "none"}, "notes_on_the_results": {"notes": ["The remaining notes are on the crystal's structure and ground state.", "Another structure of this formula, one built by analogy with a form of CaZn₂Ge₂, in space group I4/mmm, lies 54 meV per atom below the crystal."]}, "run_times": {"this_property": ["Our DFT code, r²SCAN single point with Bader charges (10 atoms, 384 k-points): 23 s on 4 vCPUs (Intel Xeon)."]}}